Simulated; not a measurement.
{"material": "AuSn on AlN(000-1)", "family": "contacts to nitride semiconductors", "design": {"semiconductor": "AlN", "face": "(000-1)", "contact": "AuSn"}, "name": "AuSn on AlN(000-1)", "semiconductor": "AlN", "semiconductor_face": "(000-1)", "contact": "AuSn", "contact_structure": "relaxed from COD 1510301", "contact_space_group": "P6_3/mmc", "spin": "none, so any magnetic order is left out", "terminating_element": null, "segregated_element": null, "method": "Periodic cells of alternating semiconductor and contact, each with two interfaces and its own orientation of the contact, which takes the strain. The learned potential PET-MAD chose each cell's endings and arrangement. Our DFT code then relaxed all but the semiconductor's middle in r²SCAN (PAW, 480 eV). A barrier joins r²SCAN's Fermi level to the bulk's HSE06 band edges through the electrostatic potential in that middle, with spin–orbit coupling in the valence edge. It is the named face's, and the interface energy is the mean of that face's and the opposite one's. The interface energy is against the bulk semiconductor and the strained contact, whose strain energy is the learned potential's, at the chemical potentials given, which are in the middle of any range that is left free, and against the pure element for any added atoms. That with no reservoir has each cell at the potentials that favour it least, of those that the two crystals allow. A relaxation has settled once its forces are under 0.12 eV/Å and the next step promises under 0.03 eV, or once they are under 0.35 eV/Å and two steps have gained under 0.03 eV.", "check_against_measurements": {"summary": "This method failed its comparison with measurements on such contacts. Against published electron barriers of 13 contacts on GaN and AlN, it was 1.16 eV off (root mean square), though studies of n-type and p-type layers differ by more than that among themselves. Within one study, the difference between two contacts was 1.00 eV off, which is worse than the 0.42 eV of predicting none. AlGaN₂, BN, most compounds and interface energies are unchecked. That comparison came before the search was made to favour stoichiometric faces, and a rerun of most of its cases was still worse than predicting none. The calculated gaps of GaN and AlN are 3.15 and 5.61 eV, against a measured 3.43 (Liu et al., MRS Proceedings) and 6.02 (Physical Review B 82, 075208, 2010). So these values are this method's, and aren't known to be a real contact's.", "properties": {}}, "notes": ["on this polar face the barrier is rough, as the potential's slope in the semiconductor's middle is followed in a straight line to the face", "every interface is clean and at 0 K; the search lets the outer 3 to 4 Å of each crystal mix, which for a reactive metal can take up most or all of the contact, as that may be only 11 Å thick", "the search is short and can miss the lowest arrangement, and the barriers have no image lowering or band bending", "the k-mesh is shifted to leave out the zone's centre, so states at a band's very edge aren't sampled; a negative barrier means that the Fermi level lies in the band, and its size is rough", "VASP supplied the band edges' small steps from the k-mesh to the true extrema, and the spin–orbit shift", "in choosing the cells, any more or less N than a stoichiometric face has was priced at whichever end of the semiconductor's range of chemical potentials favours it least", "the search could add or remove outer atoms, so the element that meets the contact needn't be the one that usually ends this face"], "electron_barrier_eV": 3.21, "hole_barrier_eV": 2.4, "hse06_band_gap_eV": 5.61, "interface_energy_J_per_m2": 1.7, "interface_energy_with_no_reservoir_J_per_m2": 1.74, "values_are": "means over the cells", "cells_without_a_result": 0, "barrier_standard_error_eV": 0.14, "barrier_standard_error_is": "from the 0.27 eV by which such a contact's cells usually scatter", "chemical_potentials_against_the_elements_eV": {"Al": -1.63, "N": -1.63, "Au": -0.19, "Sn": -0.19}, "cells": [{"contact_face": "(0001)", "contact_strains_percent": [-5.7, -5.7], "area_angstrom2": 58.5, "formula": "Al63Au19N63Sn23", "electron_barrier_eV": 3.23, "hole_barrier_eV": 2.37, "interface_energy_J_per_m2": 1.62, "rough_electron_barrier_at_the_opposite_face_eV": 2.16, "k_mesh": [4, 4, 1], "largest_force_eV_per_angstrom": 0.047, "relaxation_settled": true, "thickest_mixed_layer_angstrom": 0.0, "contact_atoms": 42, "contact_atoms_over_3.6_angstrom_from_the_semiconductors": 28, "structure_from_the_learned_potential": {"lattice_angstrom": [[6.212, 5.38, 0.0], [-7.765, 2.69, 0.0], [0.783, -1.36, 39.397]], "species": ["Sn", "Sn", "Sn", "Sn", "Sn", "Sn", "Sn", "Au", "Au", "Au", "Au", "Al", "Al", "Al", "Al", "Al", "Al", "Al", "N", "N", "N", "N", "N", "N", "N", "Al", "Al", "Al", "Al", "Al", "Al", "Al", "N", "N", "N", "N", "N", "N", "N", "Al", "Al", "Al", "Al", "Al", "Al", "Al", "N", "N", "N", "N", "N", "N", "N", "Al", "Al", "Al", "Al", "Al", "Al", "Al", "N", "N", "N", "N", "N", "N", "N", "Al", "Al", "Al", "Al", "Al", "Al", "Al", "N", "N", "N", "N", "N", "N", "N", "Al", "Al", "Al", "Al", "Al", "Al", "Al", "N", "N", "N", "N", "N", "N", "N", "Al", "Al", "Al", "Al", "Al", "Al", "Al", "N", "N", "N", "N", "N", "N", "N", "Al", "Al", "Al", "Al", "Al", "Al", "Al", "N", "N", "N", "N", "N", "N", "N", "Al", "Al", "Al", "Al", "Al", "Al", "Al", "N", "N", "N", "N", "N", "N", "N", "Sn", "Sn", "Sn", "Sn", "Au", "Au", "Au", "Sn", "Sn", "Sn", "Sn", "Au", "Au", "Au", "Au", "Sn", "Sn", "Sn", "Sn", "Au", "Au", "Au", "Au", "Sn", "Sn", "Sn", "Sn", "Au", "Au", "Au", "Au"], "cartesian_positions_angstrom": [[-7.79, 2.689, -15.574], [-4.548, 5.369, -15.259], [-0.851, 3.936, -15.255], [-3.958, 1.442, -15.278], [-5.02, 3.005, -12.922], [-1.642, 2.206, -12.915], [-2.641, 5.538, -12.925], [-7.76, 2.687, -12.841], [0.212, 5.438, -12.847], [1.4, 2.836, -12.85], [3.059, 5.175, -12.85], [0.01, 5.388, -10.276], [1.542, 2.693, -10.28], [3.11, 5.367, -10.279], [0.002, 0.0, -10.27], [-3.09, 5.373, -10.187], [-4.659, 2.704, -10.185], [-1.563, 2.68, -10.182], [1.566, 6.273, -9.682], [-0.002, 3.597, -9.681], [3.1, 3.577, -9.684], [-1.558, 0.872, -9.657], [-1.528, 6.283, -9.657], [-6.228, 3.603, -9.657], [-3.105, 3.586, -9.632], [0.005, 3.591, -7.743], [1.555, 6.27, -7.744], [3.1, 3.588, -7.745], [-1.554, 0.885, -7.735], [-1.542, 6.28, -7.735], [-6.22, 3.594, -7.735], [-3.105, 3.587, -7.718], [-4.664, 2.687, -7.186], [-1.547, 2.686, -7.186], [-3.105, 5.386, -7.186], [3.103, 5.376, -7.177], [0.005, 5.378, -7.177], [1.553, 2.694, -7.177], [6.212, 5.379, -7.172], [-4.661, 2.687, -5.263], [-3.106, 5.383, -5.263], [-1.549, 2.688, -5.263], [0.001, 5.379, -5.26], [0.001, -0.0, -5.258], [1.554, 2.69, -5.26], [3.106, 5.379, -5.26], [-6.211, 3.586, -4.69], [3.106, 3.586, -4.69], [-3.106, 3.586, -4.698], [-1.553, 6.275, -4.69], [-1.553, 0.896, -4.691], [0.0, 3.585, -4.69], [1.553, 6.275, -4.69], [-6.212, 3.586, -2.781], [3.106, 3.586, -2.781], [-3.106, 3.586, -2.781], [-1.553, 6.276, -2.781], [-1.553, 0.897, -2.781], [0.0, 3.586, -2.781], [1.553, 6.276, -2.781], [-4.659, 2.69, -2.193], [-3.106, 5.38, -2.193], [-1.553, 2.69, -2.193], [0.0, 5.38, -2.193], [0.0, 0.0, -2.193], [1.553, 2.69, -2.193], [3.106, 5.38, -2.193], [-4.659, 2.69, -0.294], [-3.106, 5.38, -0.294], [-1.553, 2.69, -0.294], [0.0, 5.38, -0.294], [0.0, 0.0, -0.294], [1.553, 2.69, -0.294], [3.106, 5.38, -0.294], [-6.212, 3.586, 0.294], [3.106, 3.586, 0.294], [-3.106, 3.586, 0.294], [-1.553, 6.276, 0.294], [-1.553, 0.897, 0.294], [0.0, 3.586, 0.294], [1.553, 6.276, 0.294], [-6.212, 3.586, 2.193], [3.106, 3.586, 2.193], [-3.106, 3.586, 2.193], [-1.553, 6.276, 2.193], [-1.553, 0.897, 2.193], [0.0, 3.586, 2.193], [1.553, 6.276, 2.193], [-4.659, 2.69, 2.781], [-3.106, 5.38, 2.781], [-1.553, 2.69, 2.781], [0.0, 5.38, 2.781], [0.0, 0.0, 2.781], [1.553, 2.69, 2.781], [3.106, 5.38, 2.781], [-4.658, 2.688, 4.679], [-3.106, 5.38, 4.678], [-1.552, 2.689, 4.678], [0.002, 5.38, 4.678], [-0.0, 0.0, 4.68], [1.555, 2.691, 4.68], [3.107, 5.38, 4.679], [-6.212, 3.586, 5.271], [3.107, 3.588, 5.279], [-3.104, 3.586, 5.272], [-1.553, 6.275, 5.272], [-1.555, 0.896, 5.279], [-0.0, 3.587, 5.272], [1.554, 6.274, 5.279], [-6.211, 3.587, 7.164], [-3.102, 3.585, 7.164], [-1.556, 6.274, 7.164], [0.0, 3.591, 7.164], [1.56, 6.271, 7.178], [-1.56, 0.894, 7.178], [3.108, 3.595, 7.178], [-1.552, 8.065, 7.758], [-4.655, 2.692, 7.758], [1.55, 2.691, 7.759], [-0.005, 5.383, 7.769], [-3.106, 5.373, 7.769], [-1.547, 2.693, 7.769], [3.106, 5.38, 7.801], [-4.65, 2.674, 9.643], [1.564, 2.702, 9.644], [6.197, 5.38, 9.644], [0.001, 5.401, 9.661], [-1.533, 2.679, 9.66], [-3.123, 5.367, 9.662], [3.108, 5.379, 9.736], [-6.21, 3.585, 10.205], [-3.091, 3.566, 10.249], [-1.576, 6.272, 10.248], [0.01, 3.607, 10.248], [1.54, 6.284, 10.249], [-1.537, 0.904, 10.247], [3.107, 3.569, 10.249], [-6.205, 3.588, 12.35], [0.176, 3.797, 12.408], [-3.007, 3.324, 12.41], [-1.823, 6.324, 12.409], [3.011, 3.406, 12.467], [1.441, 6.448, 12.467], [-1.34, 0.909, 12.467], [-1.549, 4.485, 15.19], [-4.732, 1.595, 15.08], [2.533, 3.182, 15.08], [-0.913, 0.602, 15.078], [-3.019, 6.398, 16.518], [0.837, 4.791, 16.524], [-6.212, 3.586, 16.255], [-2.479, 2.257, 16.511], [-0.7, 6.723, 18.005], [3.1, 5.381, 18.128], [-3.918, 4.103, 17.996], [-0.033, 2.6, 17.997], [-3.069, 6.291, 19.556], [0.731, 4.88, 19.55], [-6.19, 3.564, 19.501], [-2.346, 2.273, 19.552], [-1.588, 4.5, 21.083], [2.322, 3.112, 20.993], [-4.682, 1.747, 21.072], [-0.721, 0.456, 21.075], [-3.207, 6.304, 22.64], [0.763, 4.818, 22.642], [-6.13, 3.623, 22.657], [-2.333, 2.223, 22.576]]}, "structure_relaxed_in_r2scan": {"lattice_angstrom": [[6.212, 5.38, 0.0], [-7.765, 2.69, 0.0], [0.882, -1.343, 39.326]], "species": ["Sn", "Sn", "Sn", "Sn", "Sn", "Sn", "Sn", "Au", "Au", "Au", "Au", "Al", "Al", "Al", "Al", "Al", "Al", "Al", "N", "N", "N", "N", "N", "N", "N", "Al", "Al", "Al", "Al", "Al", "Al", "Al", "N", "N", "N", "N", "N", "N", "N", "Al", "Al", "Al", "Al", "Al", "Al", "Al", "N", "N", "N", "N", "N", "N", "N", "Al", "Al", "Al", "Al", "Al", "Al", "Al", "N", "N", "N", "N", "N", "N", "N", "Al", "Al", "Al", "Al", "Al", "Al", "Al", "N", "N", "N", "N", "N", "N", "N", "Al", "Al", "Al", "Al", "Al", "Al", "Al", "N", "N", "N", "N", "N", "N", "N", "Al", "Al", "Al", "Al", "Al", "Al", "Al", "N", "N", "N", "N", "N", "N", "N", "Al", "Al", "Al", "Al", "Al", "Al", "Al", "N", "N", "N", "N", "N", "N", "N", "Al", "Al", "Al", "Al", "Al", "Al", "Al", "N", "N", "N", "N", "N", "N", "N", "Sn", "Sn", "Sn", "Sn", "Au", "Au", "Au", "Sn", "Sn", "Sn", "Sn", "Au", "Au", "Au", "Au", "Sn", "Sn", "Sn", "Sn", "Au", "Au", "Au", "Au", "Sn", "Sn", "Sn", "Sn", "Au", "Au", "Au", "Au"], "cartesian_positions_angstrom": [[-7.835, 2.651, -15.538], [-4.654, 5.322, -15.295], [-0.903, 3.916, -15.318], [-4.055, 1.447, -15.274], [-5.186, 3.108, -12.935], [-1.433, 2.212, -12.937], [-2.588, 5.227, -12.951], [-7.9, 2.48, -12.795], [0.213, 5.488, -12.787], [1.474, 2.977, -12.8], [3.055, 5.362, -12.832], [0.002, 5.384, -10.274], [1.55, 2.697, -10.287], [3.115, 5.379, -10.295], [-0.001, -0.009, -10.272], [-3.089, 5.369, -10.234], [-4.668, 2.705, -10.244], [-1.552, 2.683, -10.215], [1.56, 6.28, -9.684], [0.002, 3.595, -9.666], [3.113, 3.585, -9.686], [-1.554, 0.884, -9.651], [-1.54, 6.272, -9.644], [-6.226, 3.602, -9.658], [-3.107, 3.577, -9.65], [0.004, 3.591, -7.754], [1.556, 6.276, -7.764], [3.106, 3.588, -7.766], [-1.552, 0.89, -7.75], [-1.546, 6.278, -7.746], [-6.217, 3.592, -7.754], [-3.107, 3.584, -7.743], [-4.663, 2.689, -7.175], [-1.549, 2.689, -7.174], [-3.106, 5.381, -7.176], [3.104, 5.378, -7.175], [0.007, 5.381, -7.171], [1.556, 2.694, -7.174], [6.213, 5.38, -7.165], [-4.661, 2.689, -5.268], [-3.106, 5.381, -5.268], [-1.551, 2.69, -5.267], [0.003, 5.38, -5.266], [0.001, 0.001, -5.264], [1.555, 2.692, -5.268], [3.105, 5.379, -5.268], [-6.211, 3.588, -4.685], [3.107, 3.587, -4.685], [-3.106, 3.586, -4.689], [-1.552, 6.276, -4.686], [-1.554, 0.897, -4.686], [0.001, 3.586, -4.685], [1.554, 6.277, -4.684], [-6.212, 3.586, -2.781], [3.106, 3.586, -2.781], [-3.106, 3.586, -2.781], [-1.553, 6.276, -2.781], [-1.553, 0.897, -2.781], [0.0, 3.586, -2.781], [1.553, 6.276, -2.781], [-4.659, 2.69, -2.193], [-3.106, 5.38, -2.193], [-1.553, 2.69, -2.193], [0.0, 5.38, -2.193], [0.0, 0.0, -2.193], [1.553, 2.69, -2.193], [3.106, 5.38, -2.193], [-4.659, 2.69, -0.294], [-3.106, 5.38, -0.294], [-1.553, 2.69, -0.294], [0.0, 5.38, -0.294], [0.0, 0.0, -0.294], [1.553, 2.69, -0.294], [3.106, 5.38, -0.294], [-6.212, 3.586, 0.294], [3.106, 3.586, 0.294], [-3.106, 3.586, 0.294], [-1.553, 6.276, 0.294], [-1.553, 0.897, 0.294], [0.0, 3.586, 0.294], [1.553, 6.276, 0.294], [-6.212, 3.586, 2.193], [3.106, 3.586, 2.193], [-3.106, 3.586, 2.193], [-1.553, 6.276, 2.193], [-1.553, 0.897, 2.193], [0.0, 3.586, 2.193], [1.553, 6.276, 2.193], [-4.659, 2.69, 2.781], [-3.106, 5.38, 2.781], [-1.553, 2.69, 2.781], [0.0, 5.38, 2.781], [0.0, 0.0, 2.781], [1.553, 2.69, 2.781], [3.106, 5.38, 2.781], [-4.659, 2.689, 4.686], [-3.108, 5.38, 4.684], [-1.552, 2.69, 4.684], [-0.0, 5.382, 4.684], [-0.003, 0.002, 4.686], [1.553, 2.692, 4.686], [3.106, 5.381, 4.687], [-6.213, 3.588, 5.264], [3.106, 3.589, 5.271], [-3.105, 3.587, 5.264], [-1.555, 6.276, 5.264], [-1.555, 0.899, 5.272], [-0.001, 3.59, 5.265], [1.553, 6.276, 5.271], [-6.214, 3.588, 7.166], [-3.102, 3.587, 7.165], [-1.558, 6.275, 7.165], [-0.003, 3.593, 7.167], [1.556, 6.275, 7.18], [-1.559, 0.898, 7.182], [3.105, 3.594, 7.18], [-1.553, 8.066, 7.745], [-4.656, 2.696, 7.742], [1.546, 2.693, 7.743], [-0.008, 5.386, 7.756], [-3.106, 5.375, 7.754], [-1.549, 2.697, 7.759], [3.105, 5.382, 7.772], [-4.653, 2.682, 9.641], [1.556, 2.704, 9.643], [6.195, 5.382, 9.645], [-0.004, 5.402, 9.662], [-1.538, 2.687, 9.668], [-3.122, 5.371, 9.66], [3.106, 5.384, 9.715], [-6.213, 3.588, 10.186], [-3.099, 3.575, 10.238], [-1.576, 6.277, 10.237], [0.01, 3.61, 10.237], [1.542, 6.287, 10.199], [-1.542, 0.907, 10.203], [3.103, 3.576, 10.195], [-6.208, 3.56, 12.354], [0.215, 3.824, 12.423], [-3.044, 3.329, 12.432], [-1.869, 6.31, 12.42], [3.021, 3.411, 12.412], [1.495, 6.436, 12.416], [-1.354, 0.907, 12.435], [-1.552, 4.44, 15.083], [-4.711, 1.581, 15.042], [2.521, 3.164, 15.032], [-0.93, 0.587, 15.075], [-3.038, 6.341, 16.48], [0.816, 4.793, 16.469], [-6.211, 3.57, 16.225], [-2.487, 2.253, 16.497], [-0.689, 6.722, 17.952], [3.106, 5.355, 18.076], [-3.921, 4.075, 17.986], [-0.029, 2.604, 17.926], [-3.046, 6.255, 19.472], [0.739, 4.864, 19.503], [-6.228, 3.583, 19.437], [-2.314, 2.255, 19.498], [-1.586, 4.498, 21.04], [2.369, 3.09, 20.936], [-4.672, 1.758, 20.939], [-0.753, 0.391, 20.999], [-3.162, 6.293, 22.591], [0.825, 4.832, 22.522], [-6.128, 3.577, 22.527], [-2.321, 2.201, 22.476]]}}, {"contact_face": "(0001)", "contact_strains_percent": [7.0, 7.0], "area_angstrom2": 75.2, "formula": "Al81Au23N81Sn25", "electron_barrier_eV": 3.34, "hole_barrier_eV": 2.27, "interface_energy_J_per_m2": 1.5, "rough_electron_barrier_at_the_opposite_face_eV": 2.12, "k_mesh": [4, 4, 1], "largest_force_eV_per_angstrom": 0.071, "relaxation_settled": true, "thickest_mixed_layer_angstrom": 0.0, "contact_atoms": 48, "contact_atoms_over_3.6_angstrom_from_the_semiconductors": 30, "structure_from_the_learned_potential": {"lattice_angstrom": [[9.318, 0.0, 0.0], [4.659, 8.069, 0.0], [-0.867, -1.694, 38.016]], "species": ["Sn", "Sn", "Sn", "Sn", "Sn", "Sn", "Sn", "Sn", "Au", "Au", "Au", "Au", "Au", "Au", "Al", "Al", "Al", "Al", "Al", "Al", "Al", "Al", "Al", "N", "N", "N", "N", "N", "N", "N", "N", "N", "Al", "Al", "Al", "Al", "Al", "Al", "Al", "Al", "Al", "N", "N", "N", "N", "N", "N", "N", "N", "N", "Al", "Al", "Al", "Al", "Al", "Al", "Al", "Al", "Al", "N", "N", "N", "N", "N", "N", "N", "N", "N", "Al", "Al", "Al", "Al", "Al", "Al", "Al", "Al", "Al", "N", "N", "N", "N", "N", "N", "N", "N", "N", "Al", "Al", "Al", "Al", "Al", "Al", "Al", "Al", "Al", "N", "N", "N", "N", "N", "N", "N", "N", "N", "Al", "Al", "Al", "Al", "Al", "Al", "Al", "Al", "Al", "N", "N", "N", "N", "N", "N", "N", "N", "N", "Al", "Al", "Al", "Al", "Al", "Al", "Al", "Al", "Al", "N", "N", "N", "N", "N", "N", "N", "N", "N", "Al", "Al", "Al", "Al", "Al", "Al", "Al", "Al", "Al", "N", "N", "N", "N", "N", "N", "N", "N", "N", "Al", "Al", "Al", "Al", "Al", "Al", "Al", "Al", "Al", "N", "N", "N", "N", "N", "N", "N", "N", "N", "Sn", "Sn", "Sn", "Sn", "Sn", "Au", "Au", "Au", "Au", "Au", "Sn", "Sn", "Sn", "Sn", "Au", "Au", "Au", "Au", "Sn", "Sn", "Sn", "Sn", "Au", "Au", "Au", "Au", "Sn", "Sn", "Sn", "Sn", "Au", "Au", "Au", "Au"], "cartesian_positions_angstrom": [[8.267, 7.94, -15.726], [12.791, 7.961, -15.65], [10.559, 3.9, -15.595], [5.867, 3.89, -15.617], [1.338, 1.152, -13.49], [5.864, 1.231, -13.62], [8.133, 5.252, -13.508], [3.652, 5.183, -13.476], [8.205, 7.953, -12.854], [13.089, 7.837, -12.783], [10.728, 3.762, -12.71], [8.211, 2.547, -12.599], [5.774, 3.894, -12.514], [10.588, 6.563, -12.356], [7.779, 8.07, -10.354], [13.928, 8.059, -10.335], [10.86, 2.743, -10.317], [6.189, 5.295, -10.272], [4.725, 2.753, -10.259], [12.384, 5.389, -10.208], [9.359, 5.386, -10.225], [10.872, 8.039, -10.191], [7.765, 2.692, -10.115], [1.536, 0.908, -9.8], [7.751, 6.25, -9.758], [4.671, 0.932, -9.732], [4.656, 6.258, -9.725], [3.128, 3.589, -9.703], [7.748, 0.885, -9.637], [9.321, 3.608, -9.627], [10.873, 6.27, -9.547], [6.241, 3.572, -9.526], [1.548, 0.9, -7.813], [7.757, 6.273, -7.778], [4.655, 0.908, -7.765], [4.664, 6.275, -7.758], [3.112, 3.58, -7.746], [7.766, 0.889, -7.71], [9.324, 3.592, -7.705], [10.868, 6.276, -7.653], [6.216, 3.585, -7.649], [3.099, 0.002, -7.236], [4.672, 8.065, -7.204], [1.562, 2.68, -7.2], [3.121, 5.371, -7.178], [6.213, 5.396, -7.176], [6.2, 0.013, -7.168], [4.649, 2.683, -7.166], [9.299, 5.384, -7.165], [7.781, 2.68, -7.15], [0.009, -0.002, -5.272], [10.877, 2.682, -5.269], [12.433, 5.375, -5.254], [7.761, 8.07, -5.288], [4.652, 2.684, -5.252], [6.214, 5.39, -5.257], [10.866, 8.076, -5.25], [7.773, 2.685, -5.241], [9.308, 5.381, -5.249], [7.77, 0.89, -4.692], [9.325, 3.584, -4.692], [10.872, 6.275, -4.701], [1.555, 0.894, -4.698], [3.103, 3.585, -4.689], [4.66, 6.278, -4.69], [4.65, 0.892, -4.691], [6.211, 3.588, -4.698], [7.762, 6.285, -4.69], [7.765, 0.897, -2.781], [9.318, 3.586, -2.781], [10.871, 6.276, -2.781], [1.553, 0.897, -2.781], [3.106, 3.586, -2.781], [4.659, 6.276, -2.781], [4.659, 0.897, -2.781], [6.212, 3.586, -2.781], [7.765, 6.276, -2.781], [0.0, 0.0, -2.193], [10.871, 2.69, -2.193], [12.424, 5.38, -2.193], [7.765, 8.069, -2.193], [4.659, 2.69, -2.193], [6.212, 5.38, -2.193], [10.871, 8.069, -2.193], [7.765, 2.69, -2.193], [9.318, 5.38, -2.193], [0.0, 0.0, -0.294], [10.871, 2.69, -0.294], [12.424, 5.38, -0.294], [7.765, 8.069, -0.294], [4.659, 2.69, -0.294], [6.212, 5.38, -0.294], [10.871, 8.069, -0.294], [7.765, 2.69, -0.294], [9.318, 5.38, -0.294], [7.765, 0.897, 0.294], [9.318, 3.586, 0.294], [10.871, 6.276, 0.294], [1.553, 0.897, 0.294], [3.106, 3.586, 0.294], [4.659, 6.276, 0.294], [4.659, 0.897, 0.294], [6.212, 3.586, 0.294], [7.765, 6.276, 0.294], [7.765, 0.897, 2.193], [9.318, 3.586, 2.193], [10.871, 6.276, 2.193], [1.553, 0.897, 2.193], [3.106, 3.586, 2.193], [4.659, 6.276, 2.193], [4.659, 0.897, 2.193], [6.212, 3.586, 2.193], [7.765, 6.276, 2.193], [0.0, 0.0, 2.781], [10.871, 2.69, 2.781], [12.424, 5.38, 2.781], [7.765, 8.069, 2.781], [4.659, 2.69, 2.781], [6.212, 5.38, 2.781], [10.871, 8.069, 2.781], [7.765, 2.69, 2.781], [9.318, 5.38, 2.781], [0.001, 0.002, 4.681], [10.872, 2.69, 4.679], [12.425, 5.38, 4.68], [7.768, 8.068, 4.679], [4.66, 2.69, 4.679], [6.214, 5.38, 4.679], [10.873, 8.068, 4.682], [7.764, 2.691, 4.68], [9.318, 5.378, 4.678], [7.764, 0.899, 5.275], [9.317, 3.586, 5.275], [10.869, 6.272, 5.278], [1.557, 0.896, 5.272], [3.106, 3.586, 5.272], [4.66, 6.276, 5.272], [4.66, 0.896, 5.272], [6.211, 3.588, 5.275], [7.768, 6.274, 5.277], [1.56, 0.896, 7.166], [6.211, 3.592, 7.173], [9.311, 3.585, 7.17], [4.66, 6.282, 7.166], [7.77, 6.271, 7.174], [4.664, 0.894, 7.167], [3.109, 3.586, 7.167], [7.762, 0.903, 7.174], [10.868, 6.271, 7.177], [6.212, 5.388, 7.773], [9.32, 0.006, 7.75], [1.55, 2.694, 7.757], [7.774, 8.063, 7.768], [4.66, 2.686, 7.763], [9.316, 5.369, 7.794], [7.759, 2.698, 7.779], [10.87, 8.064, 7.762], [3.112, 5.378, 7.762], [6.2, 5.379, 9.667], [1.556, 2.675, 9.644], [9.319, 0.03, 9.64], [4.672, 2.692, 9.659], [3.12, 0.002, 9.662], [9.332, 5.359, 9.7], [7.735, 2.691, 9.685], [10.886, 8.052, 9.662], [12.422, 5.385, 9.654], [7.771, 6.265, 10.269], [3.103, 3.581, 10.219], [1.569, 0.89, 10.2], [7.762, 0.899, 10.204], [4.676, 0.892, 10.247], [9.317, 3.557, 10.292], [6.195, 3.606, 10.249], [4.653, 6.305, 10.236], [10.87, 6.262, 10.229], [7.699, 6.284, 12.421], [4.59, 6.607, 12.391], [3.051, 3.544, 12.397], [9.284, 3.177, 12.432], [4.851, 0.874, 12.42], [7.656, 0.967, 12.439], [5.874, 3.902, 12.47], [11.102, 6.158, 12.437], [1.768, 0.86, 12.425], [11.864, 6.031, 15.066], [5.27, 4.461, 15.064], [2.315, 0.755, 15.034], [9.309, 5.176, 14.798], [7.435, 0.836, 15.1], [5.015, 7.18, 16.047], [2.871, 3.272, 15.98], [9.44, 7.86, 15.866], [7.631, 3.422, 16.205], [7.288, 6.161, 17.484], [5.056, 2.113, 17.484], [12.048, 6.144, 17.816], [9.826, 2.08, 17.357], [4.958, 7.683, 18.854], [2.684, 3.488, 18.811], [9.649, 7.402, 18.648], [7.083, 3.572, 18.915], [4.946, 4.964, 20.208], [2.687, 0.831, 20.054], [9.641, 4.824, 20.122], [7.322, 0.871, 20.13], [5.015, 7.583, 21.677], [2.681, 3.557, 21.619], [9.667, 7.638, 21.426], [7.358, 3.52, 21.659]]}, "structure_relaxed_in_r2scan": {"lattice_angstrom": [[9.318, 0.0, 0.0], [4.659, 8.069, 0.0], [-0.933, -2.058, 38.014]], "species": ["Sn", "Sn", "Sn", "Sn", "Sn", "Sn", "Sn", "Sn", "Au", "Au", "Au", "Au", "Au", "Au", "Al", "Al", "Al", "Al", "Al", "Al", "Al", "Al", "Al", "N", "N", "N", "N", "N", "N", "N", "N", "N", "Al", "Al", "Al", "Al", "Al", "Al", "Al", "Al", "Al", "N", "N", "N", "N", "N", "N", "N", "N", "N", "Al", "Al", "Al", "Al", "Al", "Al", "Al", "Al", "Al", "N", "N", "N", "N", "N", "N", "N", "N", "N", "Al", "Al", "Al", "Al", "Al", "Al", "Al", "Al", "Al", "N", "N", "N", "N", "N", "N", "N", "N", "N", "Al", "Al", "Al", "Al", "Al", "Al", "Al", "Al", "Al", "N", "N", "N", "N", "N", "N", "N", "N", "N", "Al", "Al", "Al", "Al", "Al", "Al", "Al", "Al", "Al", "N", "N", "N", "N", "N", "N", "N", "N", "N", "Al", "Al", "Al", "Al", "Al", "Al", "Al", "Al", "Al", "N", "N", "N", "N", "N", "N", "N", "N", "N", "Al", "Al", "Al", "Al", "Al", "Al", "Al", "Al", "Al", "N", "N", "N", "N", "N", "N", "N", "N", "N", "Al", "Al", "Al", "Al", "Al", "Al", "Al", "Al", "Al", "N", "N", "N", "N", "N", "N", "N", "N", "N", "Sn", "Sn", "Sn", "Sn", "Sn", "Au", "Au", "Au", "Au", "Au", "Sn", "Sn", "Sn", "Sn", "Au", "Au", "Au", "Au", "Sn", "Sn", "Sn", "Sn", "Au", "Au", "Au", "Au", "Sn", "Sn", "Sn", "Sn", "Au", "Au", "Au", "Au"], "cartesian_positions_angstrom": [[8.324, 8.15, -15.714], [12.903, 8.417, -15.627], [10.746, 4.218, -15.412], [5.921, 4.198, -15.61], [1.366, 1.583, -13.421], [5.786, 1.429, -13.673], [8.037, 5.425, -13.511], [3.658, 5.501, -13.51], [8.07, 8.102, -12.876], [13.158, 8.116, -12.792], [10.699, 4.19, -12.457], [8.165, 2.789, -12.628], [5.605, 3.954, -12.52], [10.563, 6.97, -12.5], [7.77, 8.058, -10.374], [13.918, 8.048, -10.349], [10.866, 2.746, -10.279], [6.174, 5.276, -10.304], [4.722, 2.738, -10.264], [12.36, 5.314, -10.264], [9.389, 5.319, -10.279], [10.867, 8.028, -10.195], [7.769, 2.67, -10.123], [1.527, 0.894, -9.78], [7.764, 6.222, -9.787], [4.663, 0.914, -9.718], [4.632, 6.238, -9.744], [3.141, 3.544, -9.645], [7.741, 0.871, -9.625], [9.311, 3.563, -9.581], [10.876, 6.251, -9.58], [6.245, 3.552, -9.536], [1.544, 0.883, -7.829], [7.762, 6.251, -7.824], [4.654, 0.894, -7.782], [4.654, 6.257, -7.798], [3.118, 3.562, -7.739], [7.761, 0.875, -7.724], [9.319, 3.571, -7.7], [10.868, 6.258, -7.7], [6.217, 3.569, -7.673], [3.098, -0.019, -7.234], [4.667, 8.047, -7.198], [1.562, 2.661, -7.177], [3.116, 5.36, -7.169], [6.211, 5.384, -7.183], [6.196, -0.008, -7.164], [4.657, 2.666, -7.146], [9.3, 5.372, -7.162], [7.774, 2.663, -7.131], [0.007, -0.013, -5.281], [10.876, 2.672, -5.268], [12.43, 5.37, -5.262], [7.76, 8.059, -5.3], [4.655, 2.675, -5.252], [6.212, 5.385, -5.273], [10.863, 8.064, -5.26], [7.769, 2.676, -5.242], [9.308, 5.376, -5.259], [7.768, 0.88, -4.685], [9.324, 3.58, -4.685], [10.871, 6.268, -4.691], [1.555, 0.883, -4.693], [3.104, 3.578, -4.683], [4.66, 6.271, -4.685], [4.649, 0.883, -4.686], [6.211, 3.585, -4.689], [7.761, 6.276, -4.687], [7.765, 0.897, -2.781], [9.318, 3.586, -2.781], [10.871, 6.276, -2.781], [1.553, 0.897, -2.781], [3.106, 3.586, -2.781], [4.659, 6.276, -2.781], [4.659, 0.897, -2.781], [6.212, 3.586, -2.781], [7.765, 6.276, -2.781], [0.0, 0.0, -2.193], [10.871, 2.69, -2.193], [12.424, 5.38, -2.193], [7.765, 8.069, -2.193], [4.659, 2.69, -2.193], [6.212, 5.38, -2.193], [10.871, 8.069, -2.193], [7.765, 2.69, -2.193], [9.318, 5.38, -2.193], [0.0, 0.0, -0.294], [10.871, 2.69, -0.294], [12.424, 5.38, -0.294], [7.765, 8.069, -0.294], [4.659, 2.69, -0.294], [6.212, 5.38, -0.294], [10.871, 8.069, -0.294], [7.765, 2.69, -0.294], [9.318, 5.38, -0.294], [7.765, 0.897, 0.294], [9.318, 3.586, 0.294], [10.871, 6.276, 0.294], [1.553, 0.897, 0.294], [3.106, 3.586, 0.294], [4.659, 6.276, 0.294], [4.659, 0.897, 0.294], [6.212, 3.586, 0.294], [7.765, 6.276, 0.294], [7.765, 0.897, 2.193], [9.318, 3.586, 2.193], [10.871, 6.276, 2.193], [1.553, 0.897, 2.193], [3.106, 3.586, 2.193], [4.659, 6.276, 2.193], [4.659, 0.897, 2.193], [6.212, 3.586, 2.193], [7.765, 6.276, 2.193], [0.0, 0.0, 2.781], [10.871, 2.69, 2.781], [12.424, 5.38, 2.781], [7.765, 8.069, 2.781], [4.659, 2.69, 2.781], [6.212, 5.38, 2.781], [10.871, 8.069, 2.781], [7.765, 2.69, 2.781], [9.318, 5.38, 2.781], [-0.001, 0.004, 4.686], [10.871, 2.691, 4.684], [12.423, 5.38, 4.685], [7.766, 8.07, 4.684], [4.659, 2.692, 4.684], [6.212, 5.382, 4.683], [10.871, 8.069, 4.687], [7.762, 2.692, 4.684], [9.318, 5.38, 4.682], [7.762, 0.902, 5.267], [9.316, 3.588, 5.265], [10.869, 6.274, 5.272], [1.556, 0.898, 5.266], [3.106, 3.587, 5.266], [4.659, 6.278, 5.262], [4.659, 0.898, 5.263], [6.21, 3.591, 5.271], [7.767, 6.276, 5.269], [1.556, 0.899, 7.17], [6.209, 3.596, 7.178], [9.309, 3.588, 7.166], [4.658, 6.284, 7.164], [7.769, 6.274, 7.172], [4.664, 0.897, 7.165], [3.108, 3.588, 7.17], [7.758, 0.906, 7.174], [10.868, 6.271, 7.181], [6.21, 5.394, 7.76], [9.315, 0.008, 7.731], [1.546, 2.699, 7.746], [7.774, 8.066, 7.747], [4.658, 2.688, 7.753], [9.313, 5.37, 7.776], [7.76, 2.702, 7.763], [10.868, 8.066, 7.744], [3.114, 5.38, 7.75], [6.202, 5.387, 9.667], [1.552, 2.682, 9.644], [9.311, 0.039, 9.63], [4.672, 2.696, 9.661], [3.115, 0.01, 9.649], [9.331, 5.362, 9.691], [7.729, 2.698, 9.681], [10.884, 8.057, 9.654], [12.423, 5.385, 9.655], [7.774, 6.276, 10.245], [3.104, 3.581, 10.208], [1.564, 0.896, 10.156], [7.754, 0.907, 10.176], [4.675, 0.894, 10.225], [9.311, 3.563, 10.284], [6.193, 3.617, 10.224], [4.652, 6.315, 10.22], [10.873, 6.265, 10.186], [7.776, 6.342, 12.409], [4.606, 6.63, 12.38], [3.057, 3.522, 12.4], [9.25, 3.161, 12.441], [4.826, 0.834, 12.412], [7.6, 0.994, 12.419], [5.882, 3.974, 12.461], [11.134, 6.141, 12.406], [1.723, 0.878, 12.392], [11.972, 6.069, 15.032], [5.296, 4.499, 15.082], [2.364, 0.815, 14.989], [9.409, 5.101, 14.78], [7.416, 0.852, 15.093], [5.068, 7.255, 16.054], [2.868, 3.323, 15.992], [9.433, 7.814, 15.831], [7.653, 3.448, 16.233], [7.342, 6.157, 17.457], [5.103, 2.101, 17.429], [11.994, 6.097, 17.766], [9.841, 2.071, 17.337], [4.88, 7.624, 18.84], [2.673, 3.439, 18.821], [9.636, 7.404, 18.639], [7.083, 3.565, 18.945], [4.929, 4.979, 20.104], [2.662, 0.817, 20.097], [9.621, 4.809, 20.212], [7.27, 0.834, 20.099], [5.114, 7.595, 21.678], [2.746, 3.647, 21.608], [9.629, 7.584, 21.411], [7.478, 3.339, 21.682]]}}, {"contact_face": "(10-10)", "contact_strains_percent": [7.0, -4.1], "area_angstrom2": 50.1, "formula": "Al54Au17N54Sn17", "electron_barrier_eV": 3.28, "hole_barrier_eV": 2.33, "interface_energy_J_per_m2": 1.84, "rough_electron_barrier_at_the_opposite_face_eV": 2.31, "k_mesh": [6, 4, 1], "largest_force_eV_per_angstrom": 0.106, "relaxation_settled": true, "thickest_mixed_layer_angstrom": 0.0, "contact_atoms": 34, "contact_atoms_over_3.6_angstrom_from_the_semiconductors": 22, "structure_from_the_learned_potential": {"lattice_angstrom": [[4.659, 2.69, 0.0], [-4.659, 8.069, 0.0], [-1.769, 2.377, 38.467]], "species": ["Sn", "Sn", "Sn", "Sn", "Au", "Au", "Au", "Au", "Al", "Al", "Al", "Al", "Al", "Al", "N", "N", "N", "N", "N", "N", "Al", "Al", "Al", "Al", "Al", "Al", "N", "N", "N", "N", "N", "N", "Al", "Al", "Al", "Al", "Al", "Al", "N", "N", "N", "N", "N", "N", "Al", "Al", "Al", "Al", "Al", "Al", "N", "N", "N", "N", "N", "N", "Al", "Al", "Al", "Al", "Al", "Al", "N", "N", "N", "N", "N", "N", "Al", "Al", "Al", "Al", "Al", "Al", "N", "N", "N", "N", "N", "N", "Al", "Al", "Al", "Al", "Al", "Al", "N", "N", "N", "N", "N", "N", "Al", "Al", "Al", "Al", "Al", "Al", "N", "N", "N", "N", "N", "N", "Al", "Al", "Al", "Al", "Al", "Al", "N", "N", "N", "N", "N", "N", "Sn", "Sn", "Sn", "Au", "Sn", "Sn", "Au", "Au", "Au", "Sn", "Sn", "Au", "Sn", "Sn", "Au", "Au", "Au", "Au", "Sn", "Sn", "Sn", "Sn", "Au", "Au", "Au", "Au"], "cartesian_positions_angstrom": [[-2.866, 6.787, -15.17], [-0.494, 2.899, -15.033], [2.893, 2.059, -13.384], [0.609, 6.248, -13.38], [-1.753, 7.491, -12.742], [0.356, 0.763, -12.688], [0.788, 3.589, -12.58], [-1.783, 4.624, -12.361], [0.034, 0.044, -10.287], [-1.577, 2.744, -10.25], [-3.057, 5.346, -10.249], [-1.531, 8.058, -10.261], [-0.044, 5.31, -10.231], [1.534, 2.72, -10.239], [0.04, 8.98, -9.764], [3.108, 3.617, -9.725], [1.594, 0.926, -9.675], [1.493, 6.238, -9.656], [-1.539, 6.275, -9.621], [-0.023, 3.556, -9.584], [0.011, 8.971, -7.779], [3.107, 3.594, -7.759], [1.566, 0.905, -7.748], [1.533, 6.264, -7.719], [-1.549, 6.278, -7.711], [-0.007, 3.578, -7.681], [0.005, 0.002, -7.212], [1.546, 8.067, -7.19], [-1.538, 8.082, -7.192], [1.567, 2.69, -7.176], [3.09, 5.371, -7.168], [-0.008, 5.373, -7.148], [1.548, 8.072, -5.263], [-1.549, 8.075, -5.266], [3.102, 5.374, -5.251], [-0.001, 5.38, -5.242], [0.001, -0.002, -5.275], [1.562, 2.687, -5.258], [-0.0, 8.968, -4.693], [1.551, 0.893, -4.697], [1.553, 6.279, -4.686], [-1.558, 6.279, -4.694], [3.111, 3.582, -4.689], [0.001, 3.581, -4.691], [0.0, 8.966, -2.781], [1.553, 0.897, -2.781], [1.553, 6.276, -2.781], [-1.553, 6.276, -2.781], [3.106, 3.586, -2.781], [0.0, 3.586, -2.781], [1.553, 8.069, -2.193], [-1.553, 8.069, -2.193], [3.106, 5.38, -2.193], [0.0, 5.38, -2.193], [0.0, 0.0, -2.193], [1.553, 2.69, -2.193], [1.553, 8.069, -0.294], [-1.553, 8.069, -0.294], [3.106, 5.38, -0.294], [0.0, 5.38, -0.294], [0.0, 0.0, -0.294], [1.553, 2.69, -0.294], [0.0, 8.966, 0.294], [1.553, 0.897, 0.294], [1.553, 6.276, 0.294], [-1.553, 6.276, 0.294], [3.106, 3.586, 0.294], [0.0, 3.586, 0.294], [0.0, 8.966, 2.193], [1.553, 0.897, 2.193], [1.553, 6.276, 2.193], [-1.553, 6.276, 2.193], [3.106, 3.586, 2.193], [0.0, 3.586, 2.193], [1.553, 8.069, 2.781], [-1.553, 8.069, 2.781], [3.106, 5.38, 2.781], [0.0, 5.38, 2.781], [0.0, 0.0, 2.781], [1.553, 2.69, 2.781], [1.553, 8.07, 4.677], [-1.552, 8.07, 4.677], [3.108, 5.38, 4.678], [0.0, 5.379, 4.678], [0.001, -0.001, 4.677], [1.554, 2.689, 4.678], [-0.001, 8.965, 5.28], [1.553, 0.894, 5.275], [1.553, 6.277, 5.272], [-1.554, 6.277, 5.276], [3.107, 3.585, 5.273], [0.001, 3.586, 5.277], [1.553, 6.276, 7.165], [3.106, 3.586, 7.166], [-1.552, 6.277, 7.17], [-3.105, 8.966, 7.168], [0.001, 3.586, 7.174], [-0.001, 8.966, 7.175], [0.002, 5.385, 7.767], [3.102, 5.377, 7.764], [1.558, 2.685, 7.766], [1.554, 8.068, 7.773], [-4.658, 8.071, 7.775], [-1.556, 8.069, 7.778], [-1.546, 2.695, 9.659], [1.545, 2.694, 9.661], [0.007, 5.369, 9.663], [-3.101, 5.372, 9.662], [0.003, 0.006, 9.665], [-1.557, 8.066, 9.67], [-0.001, 3.584, 10.202], [3.103, 3.586, 10.256], [1.553, 6.274, 10.267], [-1.55, 6.272, 10.254], [0.002, 8.967, 10.244], [1.556, 0.898, 10.274], [3.073, 3.623, 12.434], [1.627, 6.22, 12.483], [0.01, 8.954, 12.452], [-0.01, 3.544, 12.432], [-1.489, 6.181, 12.454], [1.48, 1.014, 12.491], [-2.375, 7.884, 15.122], [0.049, 3.524, 15.111], [0.009, 9.111, 15.293], [-2.11, 5.171, 16.085], [-0.135, 1.014, 16.102], [0.518, 6.254, 15.217], [-1.289, 8.457, 17.655], [1.065, 4.378, 17.524], [3.38, 3.169, 18.664], [1.16, 7.02, 18.666], [1.121, 1.683, 18.669], [-1.257, 5.815, 18.716], [-3.665, 7.048, 19.763], [-1.144, 3.126, 19.808], [2.35, 2.528, 21.258], [-0.007, 6.497, 21.273], [2.29, 5.232, 22.59], [-0.022, 9.119, 22.547], [0.015, 3.814, 22.275], [-2.377, 7.883, 22.072]]}, "structure_relaxed_in_r2scan": {"lattice_angstrom": [[4.659, 2.69, 0.0], [-4.659, 8.069, 0.0], [-1.425, 2.615, 38.192]], "species": ["Sn", "Sn", "Sn", "Sn", "Au", "Au", "Au", "Au", "Al", "Al", "Al", "Al", "Al", "Al", "N", "N", "N", "N", "N", "N", "Al", "Al", "Al", "Al", "Al", "Al", "N", "N", "N", "N", "N", "N", "Al", "Al", "Al", "Al", "Al", "Al", "N", "N", "N", "N", "N", "N", "Al", "Al", "Al", "Al", "Al", "Al", "N", "N", "N", "N", "N", "N", "Al", "Al", "Al", "Al", "Al", "Al", "N", "N", "N", "N", "N", "N", "Al", "Al", "Al", "Al", "Al", "Al", "N", "N", "N", "N", "N", "N", "Al", "Al", "Al", "Al", "Al", "Al", "N", "N", "N", "N", "N", "N", "Al", "Al", "Al", "Al", "Al", "Al", "N", "N", "N", "N", "N", "N", "Al", "Al", "Al", "Al", "Al", "Al", "N", "N", "N", "N", "N", "N", "Sn", "Sn", "Sn", "Au", "Sn", "Sn", "Au", "Au", "Au", "Sn", "Sn", "Au", "Sn", "Sn", "Au", "Au", "Au", "Au", "Sn", "Sn", "Sn", "Sn", "Au", "Au", "Au", "Au"], "cartesian_positions_angstrom": [[-3.311, 6.471, -14.879], [-0.673, 2.726, -14.856], [2.886, 2.026, -13.292], [0.543, 6.226, -13.237], [-1.82, 7.451, -12.732], [0.342, 0.774, -12.688], [0.802, 3.582, -12.539], [-1.788, 4.551, -12.35], [0.045, 0.064, -10.318], [-1.573, 2.755, -10.294], [-3.044, 5.347, -10.271], [-1.524, 8.067, -10.297], [-0.023, 5.319, -10.246], [1.546, 2.735, -10.248], [0.05, 8.99, -9.766], [3.122, 3.629, -9.709], [1.609, 0.934, -9.667], [1.505, 6.25, -9.634], [-1.531, 6.286, -9.631], [-0.021, 3.564, -9.582], [0.02, 8.977, -7.814], [3.117, 3.604, -7.784], [1.577, 0.912, -7.771], [1.543, 6.27, -7.738], [-1.54, 6.284, -7.741], [-0.003, 3.583, -7.706], [0.014, 0.008, -7.204], [1.554, 8.077, -7.181], [-1.528, 8.086, -7.185], [1.574, 2.699, -7.168], [3.099, 5.378, -7.151], [-0.003, 5.379, -7.14], [1.552, 8.076, -5.274], [-1.542, 8.078, -5.278], [3.106, 5.378, -5.258], [0.001, 5.383, -5.252], [0.006, 0.002, -5.287], [1.564, 2.691, -5.268], [0.004, 8.974, -4.684], [1.558, 0.897, -4.69], [1.556, 6.283, -4.678], [-1.554, 6.284, -4.684], [3.115, 3.585, -4.68], [0.006, 3.585, -4.681], [0.0, 8.966, -2.781], [1.553, 0.897, -2.781], [1.553, 6.276, -2.781], [-1.553, 6.276, -2.781], [3.106, 3.586, -2.781], [0.0, 3.586, -2.781], [1.553, 8.069, -2.193], [-1.553, 8.069, -2.193], [3.106, 5.38, -2.193], [0.0, 5.38, -2.193], [0.0, 0.0, -2.193], [1.553, 2.69, -2.193], [1.553, 8.069, -0.294], [-1.553, 8.069, -0.294], [3.106, 5.38, -0.294], [0.0, 5.38, -0.294], [0.0, 0.0, -0.294], [1.553, 2.69, -0.294], [0.0, 8.966, 0.294], [1.553, 0.897, 0.294], [1.553, 6.276, 0.294], [-1.553, 6.276, 0.294], [3.106, 3.586, 0.294], [0.0, 3.586, 0.294], [0.0, 8.966, 2.193], [1.553, 0.897, 2.193], [1.553, 6.276, 2.193], [-1.553, 6.276, 2.193], [3.106, 3.586, 2.193], [0.0, 3.586, 2.193], [1.553, 8.069, 2.781], [-1.553, 8.069, 2.781], [3.106, 5.38, 2.781], [0.0, 5.38, 2.781], [0.0, 0.0, 2.781], [1.553, 2.69, 2.781], [1.551, 8.065, 4.685], [-1.554, 8.063, 4.685], [3.107, 5.375, 4.688], [-0.002, 5.373, 4.689], [-0.0, -0.007, 4.685], [1.551, 2.683, 4.689], [-0.003, 8.96, 5.272], [1.552, 0.887, 5.27], [1.552, 6.273, 5.262], [-1.557, 6.272, 5.268], [3.108, 3.578, 5.263], [0.0, 3.58, 5.271], [1.549, 6.266, 7.166], [3.106, 3.572, 7.168], [-1.556, 6.267, 7.175], [-3.106, 8.952, 7.177], [-0.001, 3.573, 7.186], [-0.004, 8.954, 7.18], [-0.003, 5.377, 7.737], [3.094, 5.362, 7.738], [1.561, 2.671, 7.743], [1.55, 8.059, 7.76], [-4.66, 8.056, 7.767], [-1.554, 8.057, 7.77], [-1.553, 2.678, 9.651], [1.546, 2.679, 9.655], [0.005, 5.352, 9.647], [-3.107, 5.353, 9.668], [-0.001, -0.009, 9.676], [-1.558, 8.051, 9.682], [-0.005, 3.567, 10.12], [3.1, 3.574, 10.24], [1.548, 6.253, 10.232], [-1.551, 6.248, 10.231], [-0.0, 8.949, 10.258], [1.553, 0.887, 10.245], [3.071, 3.622, 12.464], [1.568, 6.189, 12.493], [0.005, 8.953, 12.5], [0.011, 3.522, 12.389], [-1.475, 6.114, 12.438], [1.495, 0.994, 12.496], [-2.724, 8.436, 15.416], [0.247, 3.553, 15.077], [-0.017, 9.078, 15.38], [-1.918, 5.61, 15.852], [-0.77, 1.045, 15.765], [0.923, 6.304, 15.448], [-1.243, 8.546, 17.782], [1.013, 4.282, 17.541], [3.361, 3.27, 18.555], [1.206, 6.89, 18.56], [1.14, 1.658, 18.908], [-1.312, 5.86, 18.626], [-3.672, 7.013, 19.708], [-1.151, 3.172, 19.783], [2.499, 2.632, 21.232], [-0.126, 6.435, 21.16], [2.202, 5.451, 22.284], [0.144, 8.97, 22.336], [0.149, 3.624, 22.337], [-2.436, 8.082, 22.095]]}}, {"contact_face": "(10-10)", "contact_strains_percent": [-4.1, -4.9], "area_angstrom2": 66.8, "formula": "Al72Au26N72Sn25", "electron_barrier_eV": 2.96, "hole_barrier_eV": 2.65, "interface_energy_J_per_m2": 1.83, "rough_electron_barrier_at_the_opposite_face_eV": 2.63, "k_mesh": [6, 2, 1], "largest_force_eV_per_angstrom": 0.025, "relaxation_settled": true, "thickest_mixed_layer_angstrom": 0.0, "contact_atoms": 51, "contact_atoms_over_3.6_angstrom_from_the_semiconductors": 36, "structure_from_the_learned_potential": {"lattice_angstrom": [[4.659, 2.69, 0.0], [-6.212, 10.759, 0.0], [0.572, -3.149, 39.814]], "species": ["Sn", "Sn", "Sn", "Sn", "Sn", "Sn", "Au", "Au", "Au", "Au", "Au", "Au", "Au", "Al", "Al", "Al", "Al", "Al", "Al", "Al", "Al", "N", "N", "N", "N", "N", "N", "N", "N", "Al", "Al", "Al", "Al", "Al", "Al", "Al", "Al", "N", "N", "N", "N", "N", "N", "N", "N", "Al", "Al", "Al", "Al", "Al", "Al", "Al", "Al", "N", "N", "N", "N", "N", "N", "N", "N", "Al", "Al", "Al", "Al", "Al", "Al", "Al", "Al", "N", "N", "N", "N", "N", "N", "N", "N", "Al", "Al", "Al", "Al", "Al", "Al", "Al", "Al", "N", "N", "N", "N", "N", "N", "N", "N", "Al", "Al", "Al", "Al", "Al", "Al", "Al", "Al", "N", "N", "N", "N", "N", "N", "N", "N", "Al", "Al", "Al", "Al", "Al", "Al", "Al", "Al", "N", "N", "N", "N", "N", "N", "N", "N", "Al", "Al", "Al", "Al", "Al", "Al", "Al", "Al", "N", "N", "N", "N", "N", "N", "N", "N", "Al", "Al", "Al", "Al", "Al", "Al", "Al", "Al", "N", "N", "N", "N", "N", "N", "N", "N", "Au", "Sn", "Sn", "Sn", "Sn", "Sn", "Sn", "Sn", "Au", "Au", "Au", "Au", "Au", "Au", "Sn", "Sn", "Sn", "Sn", "Sn", "Sn", "Au", "Au", "Au", "Au", "Au", "Au", "Sn", "Sn", "Sn", "Sn", "Sn", "Sn", "Au", "Au", "Au", "Au", "Au", "Au"], "cartesian_positions_angstrom": [[1.68, 5.713, -15.357], [3.715, 2.012, -15.367], [-0.379, 9.27, -15.286], [-3.919, 9.833, -14.377], [-1.787, 6.224, -14.264], [0.371, 2.541, -14.088], [0.471, 5.007, -12.814], [0.082, -0.037, -12.788], [-3.678, 7.647, -12.752], [-1.868, 3.654, -12.718], [2.433, 1.367, -12.562], [0.172, 7.722, -12.454], [-1.778, 9.842, -12.436], [-1.554, 8.1, -10.286], [0.012, 5.385, -10.293], [-0.018, 10.724, -10.275], [-1.568, 2.732, -10.283], [-3.069, 10.765, -10.266], [1.608, 2.646, -10.261], [1.499, 8.056, -10.222], [-6.201, 10.758, -10.238], [-1.576, 6.271, -9.748], [0.037, 3.567, -9.733], [3.114, 3.622, -9.715], [-3.13, 8.959, -9.676], [-1.533, 11.664, -9.648], [-4.642, 11.634, -9.641], [1.545, 6.275, -9.63], [-0.02, 8.966, -9.596], [-1.561, 6.277, -7.768], [0.01, 3.582, -7.77], [3.111, 3.598, -7.759], [-3.114, 8.962, -7.74], [-1.546, 11.656, -7.73], [1.551, 6.275, -7.724], [-4.649, 11.651, -7.722], [-0.01, 8.968, -7.701], [-0.011, 5.373, -7.2], [1.562, 2.696, -7.195], [-1.542, 2.693, -7.191], [-1.565, 8.057, -7.177], [-3.102, 5.38, -7.177], [-0.004, 0.006, -7.183], [-3.098, 10.753, -7.171], [-4.659, 8.073, -7.157], [-4.659, 8.072, -5.25], [-3.103, 10.758, -5.256], [1.557, 8.068, -5.26], [-1.558, 8.062, -5.259], [3.111, 5.379, -5.268], [-0.004, 5.376, -5.272], [-0.002, 0.003, -5.262], [1.556, 2.694, -5.268], [-1.554, 11.659, -4.685], [1.553, 0.899, -4.694], [-0.002, 8.962, -4.691], [-3.105, 8.965, -4.682], [1.552, 6.272, -4.698], [-1.552, 6.271, -4.686], [3.105, 3.588, -4.69], [0.001, 3.586, -4.692], [-1.553, 11.656, -2.781], [1.553, 0.897, -2.781], [0.0, 8.966, -2.781], [-3.106, 8.966, -2.781], [1.553, 6.276, -2.781], [-1.553, 6.276, -2.781], [3.106, 3.586, -2.781], [0.0, 3.586, -2.781], [-4.659, 8.069, -2.193], [-3.106, 10.759, -2.193], [1.553, 8.069, -2.193], [-1.553, 8.069, -2.193], [3.106, 5.38, -2.193], [0.0, 5.38, -2.193], [0.0, 0.0, -2.193], [1.553, 2.69, -2.193], [-4.659, 8.069, -0.294], [-3.106, 10.759, -0.294], [1.553, 8.069, -0.294], [-1.553, 8.069, -0.294], [3.106, 5.38, -0.294], [0.0, 5.38, -0.294], [0.0, 0.0, -0.294], [1.553, 2.69, -0.294], [-1.553, 11.656, 0.294], [1.553, 0.897, 0.294], [0.0, 8.966, 0.294], [-3.106, 8.966, 0.294], [1.553, 6.276, 0.294], [-1.553, 6.276, 0.294], [3.106, 3.586, 0.294], [0.0, 3.586, 0.294], [-1.553, 11.656, 2.193], [1.553, 0.897, 2.193], [0.0, 8.966, 2.193], [-3.106, 8.966, 2.193], [1.553, 6.276, 2.193], [-1.553, 6.276, 2.193], [3.106, 3.586, 2.193], [0.0, 3.586, 2.193], [-4.659, 8.069, 2.781], [-3.106, 10.759, 2.781], [1.553, 8.069, 2.781], [-1.553, 8.069, 2.781], [3.106, 5.38, 2.781], [0.0, 5.38, 2.781], [0.0, 0.0, 2.781], [1.553, 2.69, 2.781], [-4.658, 8.069, 4.679], [-3.105, 10.758, 4.677], [1.553, 8.07, 4.676], [-1.553, 8.07, 4.677], [3.108, 5.38, 4.677], [0.001, 5.38, 4.677], [0.001, -0.002, 4.676], [1.554, 2.689, 4.677], [-1.553, 11.654, 5.281], [1.554, 0.893, 5.276], [-0.001, 8.965, 5.281], [-3.106, 8.965, 5.282], [1.553, 6.278, 5.272], [-1.555, 6.277, 5.276], [3.108, 3.584, 5.273], [0.002, 3.586, 5.275], [1.553, 6.277, 7.163], [3.107, 3.585, 7.163], [-1.553, 6.278, 7.167], [1.555, 0.895, 7.167], [-0.001, 8.965, 7.174], [-1.554, 11.655, 7.174], [-3.105, 8.966, 7.177], [0.001, 3.586, 7.17], [3.102, 5.376, 7.76], [1.559, 2.685, 7.763], [-0.001, 5.386, 7.763], [-0.001, 10.758, 7.781], [-6.21, 10.759, 7.777], [-3.104, 5.38, 7.777], [-1.553, 8.068, 7.785], [-3.106, 10.759, 7.785], [0.002, 5.37, 9.654], [1.548, 2.694, 9.655], [-1.544, 2.692, 9.651], [-4.656, 8.07, 9.669], [0.005, 0.003, 9.665], [-3.098, 5.379, 9.666], [-1.552, 8.061, 9.678], [-3.11, 10.76, 9.678], [0.001, 3.585, 10.185], [3.103, 3.589, 10.246], [1.556, 6.269, 10.246], [0.004, 8.961, 10.265], [-1.553, 11.658, 10.266], [-3.105, 8.964, 10.265], [1.552, 0.901, 10.273], [-1.548, 6.27, 10.276], [-0.013, 3.575, 12.398], [-0.006, 8.973, 12.478], [-1.544, 11.638, 12.482], [1.542, 6.287, 12.429], [3.118, 3.56, 12.431], [1.456, 1.048, 12.491], [-1.466, 6.11, 12.494], [-3.114, 8.958, 12.48], [2.259, 4.874, 14.809], [-2.0, 7.118, 15.134], [-4.166, 10.872, 15.144], [-0.085, 3.488, 15.066], [-1.719, 12.07, 15.27], [0.26, 8.64, 15.268], [-2.024, 9.607, 16.541], [2.261, 2.595, 16.482], [0.269, 6.035, 16.412], [-5.252, 10.154, 17.67], [-1.121, 2.927, 17.526], [-3.194, 6.571, 17.66], [1.098, 1.851, 19.034], [-0.965, 5.416, 18.939], [-3.092, 9.024, 19.13], [3.407, 3.225, 19.05], [1.371, 6.742, 18.974], [-0.764, 10.363, 19.023], [-2.91, 11.52, 20.522], [1.174, 4.303, 20.46], [-0.842, 7.858, 20.409], [-0.063, 1.167, 21.603], [-2.119, 4.751, 21.509], [-4.266, 8.363, 21.617], [0.038, 3.643, 23.031], [-2.001, 7.188, 22.973], [-4.087, 10.829, 23.061], [2.354, 5.007, 22.948], [0.318, 8.529, 22.889], [-1.752, 12.174, 23.115]]}, "structure_relaxed_in_r2scan": {"lattice_angstrom": [[4.659, 2.69, 0.0], [-6.212, 10.759, 0.0], [0.516, -3.322, 39.737]], "species": ["Sn", "Sn", "Sn", "Sn", "Sn", "Sn", "Au", "Au", "Au", "Au", "Au", "Au", "Au", "Al", "Al", "Al", "Al", "Al", "Al", "Al", "Al", "N", "N", "N", "N", "N", "N", "N", "N", "Al", "Al", "Al", "Al", "Al", "Al", "Al", "Al", "N", "N", "N", "N", "N", "N", "N", "N", "Al", "Al", "Al", "Al", "Al", "Al", "Al", "Al", "N", "N", "N", "N", "N", "N", "N", "N", "Al", "Al", "Al", "Al", "Al", "Al", "Al", "Al", "N", "N", "N", "N", "N", "N", "N", "N", "Al", "Al", "Al", "Al", "Al", "Al", "Al", "Al", "N", "N", "N", "N", "N", "N", "N", "N", "Al", "Al", "Al", "Al", "Al", "Al", "Al", "Al", "N", "N", "N", "N", "N", "N", "N", "N", "Al", "Al", "Al", "Al", "Al", "Al", "Al", "Al", "N", "N", "N", "N", "N", "N", "N", "N", "Al", "Al", "Al", "Al", "Al", "Al", "Al", "Al", "N", "N", "N", "N", "N", "N", "N", "N", "Al", "Al", "Al", "Al", "Al", "Al", "Al", "Al", "N", "N", "N", "N", "N", "N", "N", "N", "Au", "Sn", "Sn", "Sn", "Sn", "Sn", "Sn", "Sn", "Au", "Au", "Au", "Au", "Au", "Au", "Sn", "Sn", "Sn", "Sn", "Sn", "Sn", "Au", "Au", "Au", "Au", "Au", "Au", "Sn", "Sn", "Sn", "Sn", "Sn", "Sn", "Au", "Au", "Au", "Au", "Au", "Au"], "cartesian_positions_angstrom": [[1.682, 5.857, -15.341], [3.678, 2.098, -15.333], [-0.368, 9.488, -15.232], [-3.781, 9.876, -14.412], [-1.767, 6.222, -14.217], [0.464, 2.585, -13.951], [0.501, 5.09, -12.836], [0.22, -0.09, -12.817], [-3.506, 7.724, -12.661], [-1.816, 3.69, -12.689], [2.528, 1.359, -12.51], [0.214, 7.792, -12.463], [-1.655, 9.901, -12.44], [-1.587, 8.106, -10.323], [0.008, 5.379, -10.323], [-0.018, 10.725, -10.263], [-1.572, 2.735, -10.31], [-3.079, 10.768, -10.26], [1.614, 2.624, -10.276], [1.489, 8.063, -10.233], [-6.2, 10.747, -10.278], [-1.577, 6.27, -9.745], [0.043, 3.559, -9.732], [3.116, 3.617, -9.725], [-3.14, 8.971, -9.644], [-1.54, 11.666, -9.633], [-4.656, 11.627, -9.613], [1.54, 6.275, -9.636], [-0.037, 8.959, -9.594], [-1.562, 6.275, -7.798], [0.012, 3.579, -7.798], [3.112, 3.596, -7.788], [-3.118, 8.962, -7.746], [-1.55, 11.656, -7.74], [1.549, 6.273, -7.75], [-4.656, 11.646, -7.73], [-0.018, 8.962, -7.72], [-0.012, 5.371, -7.197], [1.563, 2.698, -7.186], [-1.542, 2.692, -7.189], [-1.568, 8.052, -7.164], [-3.104, 5.378, -7.173], [-0.01, 0.006, -7.165], [-3.101, 10.755, -7.153], [-4.665, 8.068, -7.144], [-4.661, 8.069, -5.255], [-3.105, 10.757, -5.259], [1.555, 8.067, -5.271], [-1.559, 8.059, -5.266], [3.11, 5.379, -5.28], [-0.006, 5.375, -5.284], [-0.006, 0.003, -5.266], [1.555, 2.695, -5.277], [-1.554, 11.659, -4.675], [1.551, 0.9, -4.685], [-0.002, 8.96, -4.682], [-3.106, 8.964, -4.674], [1.551, 6.27, -4.692], [-1.553, 6.27, -4.679], [3.103, 3.59, -4.681], [0.0, 3.586, -4.687], [-1.553, 11.656, -2.781], [1.553, 0.897, -2.781], [0.0, 8.966, -2.781], [-3.106, 8.966, -2.781], [1.553, 6.276, -2.781], [-1.553, 6.276, -2.781], [3.106, 3.586, -2.781], [0.0, 3.586, -2.781], [-4.659, 8.069, -2.193], [-3.106, 10.759, -2.193], [1.553, 8.069, -2.193], [-1.553, 8.069, -2.193], [3.106, 5.38, -2.193], [0.0, 5.38, -2.193], [0.0, 0.0, -2.193], [1.553, 2.69, -2.193], [-4.659, 8.069, -0.294], [-3.106, 10.759, -0.294], [1.553, 8.069, -0.294], [-1.553, 8.069, -0.294], [3.106, 5.38, -0.294], [0.0, 5.38, -0.294], [0.0, 0.0, -0.294], [1.553, 2.69, -0.294], [-1.553, 11.656, 0.294], [1.553, 0.897, 0.294], [0.0, 8.966, 0.294], [-3.106, 8.966, 0.294], [1.553, 6.276, 0.294], [-1.553, 6.276, 0.294], [3.106, 3.586, 0.294], [0.0, 3.586, 0.294], [-1.553, 11.656, 2.193], [1.553, 0.897, 2.193], [0.0, 8.966, 2.193], [-3.106, 8.966, 2.193], [1.553, 6.276, 2.193], [-1.553, 6.276, 2.193], [3.106, 3.586, 2.193], [0.0, 3.586, 2.193], [-4.659, 8.069, 2.781], [-3.106, 10.759, 2.781], [1.553, 8.069, 2.781], [-1.553, 8.069, 2.781], [3.106, 5.38, 2.781], [0.0, 5.38, 2.781], [0.0, 0.0, 2.781], [1.553, 2.69, 2.781], [-4.656, 8.071, 4.685], [-3.102, 10.759, 4.684], [1.555, 8.073, 4.68], [-1.551, 8.072, 4.683], [3.11, 5.382, 4.682], [0.002, 5.381, 4.683], [0.004, -0.001, 4.681], [1.556, 2.69, 4.683], [-1.55, 11.656, 5.275], [1.557, 0.894, 5.269], [0.002, 8.969, 5.274], [-3.103, 8.968, 5.278], [1.556, 6.281, 5.261], [-1.552, 6.28, 5.267], [3.112, 3.586, 5.262], [0.005, 3.588, 5.267], [1.558, 6.282, 7.16], [3.114, 3.586, 7.162], [-1.548, 6.282, 7.168], [1.562, 0.896, 7.17], [0.005, 8.969, 7.178], [-1.548, 11.658, 7.179], [-3.1, 8.97, 7.184], [0.007, 3.589, 7.173], [3.105, 5.378, 7.734], [1.567, 2.687, 7.74], [0.005, 5.391, 7.738], [0.004, 10.762, 7.77], [-6.203, 10.762, 7.764], [-3.099, 5.384, 7.76], [-1.546, 8.072, 7.77], [-3.1, 10.763, 7.773], [0.009, 5.376, 9.642], [1.554, 2.696, 9.645], [-1.544, 2.696, 9.637], [-4.653, 8.074, 9.675], [0.012, 0.009, 9.669], [-3.091, 5.382, 9.665], [-1.541, 8.065, 9.678], [-3.102, 10.772, 9.682], [0.005, 3.589, 10.121], [3.107, 3.597, 10.218], [1.562, 6.271, 10.218], [0.014, 8.967, 10.248], [-1.544, 11.666, 10.255], [-3.095, 8.971, 10.234], [1.558, 0.911, 10.248], [-1.537, 6.271, 10.241], [-0.019, 3.563, 12.338], [0.002, 8.974, 12.503], [-1.534, 11.669, 12.524], [1.557, 6.312, 12.43], [3.137, 3.57, 12.422], [1.458, 1.082, 12.506], [-1.434, 6.083, 12.49], [-3.09, 8.976, 12.453], [2.24, 4.867, 14.79], [-2.044, 7.068, 15.113], [-4.253, 10.884, 15.178], [-0.082, 3.459, 15.021], [-1.758, 12.019, 15.32], [0.199, 8.631, 15.294], [-2.116, 9.557, 16.501], [2.217, 2.583, 16.452], [0.236, 6.021, 16.312], [-5.305, 10.137, 17.699], [-1.116, 2.913, 17.468], [-3.234, 6.581, 17.644], [1.058, 1.816, 19.058], [-1.015, 5.409, 18.865], [-3.149, 9.039, 19.174], [3.327, 3.26, 19.029], [1.351, 6.678, 18.905], [-0.795, 10.323, 18.96], [-2.88, 11.563, 20.495], [1.075, 4.274, 20.46], [-0.847, 7.844, 20.337], [-0.137, 1.153, 21.603], [-2.164, 4.723, 21.43], [-4.368, 8.33, 21.583], [-0.023, 3.663, 23.069], [-2.059, 7.183, 22.811], [-4.107, 10.819, 22.9], [2.296, 5.026, 22.889], [0.27, 8.502, 22.844], [-1.752, 12.139, 23.242]]}}], "notes_on_the_results": {"notes": ["the search could add or remove atoms at the chemical potentials given, as if from a reservoir, and the interface energy includes what that gained; had the two crystals been their only source, with pure elements left over, the same cells would give 1.74 J/m², or less if those elements reacted in turn"]}, "run_times": ["structure search with the learned potential PET-MAD, 4 runs (142 to 210 atoms): 536 to 820 s each on 16 vCPUs (AMD EPYC).", "r²SCAN relaxation in our DFT code, 4 runs (142 to 210 atoms): 268 to 959 s each on 16 vCPUs (Intel Xeon).", "r²SCAN single point in our DFT code (168 atoms): 938 s on 16 vCPUs (Intel Xeon).", "r²SCAN single point in our DFT code, 3 runs (142 to 210 atoms): 255 to 275 s each on 16 vCPUs (Intel Xeon)."]}